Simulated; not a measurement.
{"formula": "Y2CrNiSi2C", "space_group": "Cm", "property": "orbital make-up of the electronic states", "method": {"name": "r²SCAN, with Löwdin's projections of the states", "program": "our DFT code", "known_error": "In our tests on 61 crystals, our DFT code and VASP agreed within 0.05 eV on a centre and 1 point on a share nine times in ten, but another choice of orbitals often changes a share by 10 to 60% of itself, and typically moves a centre by 0.1 eV, or by 0.3 for an early metal's d and 0.7 for a metal's p."}, "notes": ["Our DFT code projects the states on free atoms' orbitals, made orthogonal by Löwdin's method, and our own script averages over energy, so counts and shares are approximate.", "A shell's centre is the mean energy of the middle 80% of its filled states, over all its element's atoms, and its marks are the means around their 10% and 90% points. Its count includes its share of the bonds, so a formally empty shell has one too.", "Energies are from the Fermi level, and states are counted down to −12 eV, or −17 for Y 4d, Cr 3d, Si 3p and C 2p. A shell may have gaps between its marks, so its centre is a mean and needn't be a level. Weight in a distant band can pull a mark far out, and the centre too.", "Densities of states are of both spins, and are converged to about 5%, except beside narrow peaks and in dips. Those at the Fermi level are averaged over about 0.1 eV, so beside a steep edge they take in its tail.", "The rest of the states lies in shells that aren't named, such as most elements' outer s, or in no orbital, as between the atoms. Most metals' empty p shells aren't projected on, so their neighbours' counts and shares take in part of that weight.", "The d shell of Y is wide enough to take in part of the neighbours' states, so its weight in the filled states and at the Fermi level can be too high.", "The remaining notes are on the crystal's structure and ground state.", "r²SCAN puts the magnetic metals Cr, Fe and Co too low in energy beside many of their compounds, so one that has been made can seem unstable, most of all where that element is among its competing phases.", "r²SCAN can give a metal moments that are too large, or that the real one lacks, and can choose the wrong order."], "caution": "The crystal's structure or ground state is in some doubt; see the notes after the results.", "values": {"filled_shells": {"Y 4d": {"electrons_per_atom": 2.1, "centre_eV": null, "lower_mark_eV": null, "upper_mark_eV": -0.6}, "Cr 3d": {"electrons_per_atom": 5.2, "centre_eV": -2.36, "lower_mark_eV": -5.0, "upper_mark_eV": -0.6}, "Ni 3d": {"electrons_per_atom": 8.8, "centre_eV": -2.7, "lower_mark_eV": -4.2, "upper_mark_eV": -1.2}, "Si 3p": {"electrons_per_atom": 3.1, "centre_eV": -3.21, "lower_mark_eV": -5.7, "upper_mark_eV": -1.2}, "C 2p": {"electrons_per_atom": 3.2, "centre_eV": -3.68, "lower_mark_eV": -4.9, "upper_mark_eV": -1.7}}, "states_at_the_fermi_level_per_eV_per_atom": 0.44, "mean_states_per_eV_per_atom_in_ranges_from_the_fermi_level": {"−1.5 to 0 eV": 0.49, "−0.3 to 0 eV": 0.31, "0 to 0.3 eV": 0.54, "0 to 1.5 eV": 0.55}, "shares_at_the_fermi_level_percent": {"Y 4d": 33, "Cr 3d": 28, "Ni 3d": 14, "Si 3p": 13, "C 2p": 4, "the rest": 7}, "states_at_the_fermi_level_per_eV_per_atom_of_its_element": {"Y 4d": 0.52, "Cr 3d": 0.87, "Ni 3d": 0.44, "Si 3p": 0.21, "C 2p": 0.13}}, "structure": {"cell": {"a": 10.693, "b": 3.903, "c": 6.879, "beta": 128.99}, "sites": [["Y", "2a", 0, 0, 0], ["Y", "2a", 0.1269, 0, 0.5855], ["Cr", "2a", 0.363, 0, 0.2031], ["Ni", "2a", 0.7666, 0, 0.381], ["Si", "2a", 0.408, 0, 0.5925], ["Si", "2a", 0.7073, 0, 0.9806], ["C", "2a", 0.5583, 0, 0.2878]], "relaxed_in": "r²SCAN", "starting_structure": "a calculated one from the Open Quantum Materials Database"}, "ground_state": {"method": "r²SCAN", "program": "our DFT code", "energy_above_hull_meV_per_atom": 36, "magnetic_order": "ferromagnetic", "kind_of_order_is_decided_in_this_method": false}, "notes_on_the_results": {"notes": ["Part of Y 4d lies far down, among the s bands, which pull its lower mark down to −8.5 eV, and can pull its centre too, which comes out at −3.00 eV, so neither is given as a value.", "Within 1.5 eV of the Fermi level the density of states, per eV and atom and averaged over about 0.1 eV, is highest (0.71) at the lower end of that range. Within 1.5 eV of the Fermi level it is lowest (0.28) at −0.20 eV.", "The remaining notes are on the crystal's structure and ground state.", "The magnetic order is undecided, since the lowest states are too close to rank with confidence."]}, "run_times": {"this_property": ["Our DFT code, r²SCAN single point with density of states (7 atoms, 11×11×11 k-mesh, 19×19×19 k-mesh for the density of states, spin-polarised): 5.3 min on 16 vCPUs (Intel Xeon)."]}}